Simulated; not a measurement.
{"formula": "K3ScOs2O9", "space_group": "P-3m1", "property": "orbital make-up of the electronic states", "method": {"name": "r²SCAN, with Löwdin's projections of the states", "program": "our DFT code", "known_error": "In our tests on 61 crystals, our DFT code and VASP agreed within 0.05 eV on a centre and 1 point on a share nine times in ten, but another choice of orbitals often changes a share by 10 to 60% of itself, and typically moves a centre by 0.1 eV, or by 0.3 for an early metal's d and 0.7 for a metal's p."}, "notes": ["Our DFT code projects the states on free atoms' orbitals, made orthogonal by Löwdin's method, and our own script averages over energy, so counts and shares are approximate.", "A shell's centre is the mean energy of the middle 80% of its filled states, over all its element's atoms, and its marks are the means around their 10% and 90% points. Its count includes its share of the bonds, so a formally empty shell has one too.", "What a shell has below the lowest energy that is counted, as in the 2s bands of N, O and F, is left out, so its count can be short.", "Energies are from the Fermi level, and states are counted down to −12 eV, or −17 for K 3p. A shell may have gaps between its marks, so its centre is a mean and needn't be a level. Weight in a distant band can pull a mark far out, and the centre too.", "Densities of states are of both spins, and are converged to about 5%, except beside narrow peaks and in dips. Those at the Fermi level are averaged over about 0.1 eV, so beside a steep edge they take in its tail.", "The empty d shell of K isn't projected on, though those of Ca, Sr and Ba are. So the other atoms' figures take in part of that weight, and can read up to about a fifth higher than they would beside one of those three.", "The rest of the states lies in shells that aren't named, such as most elements' outer s, or in no orbital, as between the atoms. Most metals' empty p shells aren't projected on, so their neighbours' counts and shares take in part of that weight.", "The d shell of Sc is wide enough to take in part of the neighbours' states, so its weight in the filled states and at the Fermi level can be too high.", "These states are calculated without spin–orbit coupling, which would split Os 5d.", "The remaining notes are on the crystal's structure and ground state.", "Without a U, r²SCAN can turn an insulating oxide or halide with moments into a metal.", "r²SCAN can give a metal moments that are too large, or that the real one lacks, and can choose the wrong order."], "caution": "The crystal's structure or ground state is in some doubt; see the notes after the results.", "structure": {"cell": {"a": 5.567, "c": 6.851}, "sites": [["K", "1a", 0, 0, 0], ["K", "2d", "1/3", "2/3", 0.3387], ["Sc", "1b", 0, 0, 0.5], ["Os", "2d", "1/3", "2/3", 0.8387], ["O", "3e", 0.5, 0, 0], ["O", "6i", 0.1746, 0.8254, 0.6812]], "relaxed_in": "r²SCAN", "starting_structure": "a calculated one from the Alexandria database"}, "values": {"filled_shells": {"K 3p": {"electrons_per_atom": 5.9, "centre_eV": -12.65, "lower_mark_eV": -12.8, "upper_mark_eV": -12.5}, "Sc 3d": {"electrons_per_atom": 1.3, "centre_eV": -4.03, "lower_mark_eV": -6.6, "upper_mark_eV": -1.2}, "Os 5d": {"electrons_per_atom": 5.1, "centre_eV": -5.57, "lower_mark_eV": -8.2, "upper_mark_eV": -0.5}, "O 2p": {"electrons_per_atom": 4.9, "centre_eV": -4.02, "lower_mark_eV": -7.2, "upper_mark_eV": -1.9}}, "states_at_the_fermi_level_per_eV_per_atom": 0.26, "mean_states_per_eV_per_atom_in_ranges_from_the_fermi_level": {"−1.5 to 0 eV": 0.18, "−0.3 to 0 eV": 0.25, "0 to 0.3 eV": 0.3, "0 to 1.5 eV": 0.36}, "shares_at_the_fermi_level_percent": {"Os 5d": 48, "O 2p": 48, "Sc 3d": 1, "the rest": 3}, "states_at_the_fermi_level_per_eV_per_atom_of_its_element": {"Sc 3d": 0.053, "Os 5d": 0.95, "O 2p": 0.21}}, "ground_state": {"method": "r²SCAN", "program": "our DFT code", "energy_above_hull_meV_per_atom": 0, "magnetic_order": "antiferromagnetic", "kind_of_order_is_decided_in_this_method": false}, "notes_on_the_results": {"notes": ["Within 1.5 eV of the Fermi level the density of states, per eV and atom and averaged over about 0.1 eV, is highest (0.97) at +0.85 eV. It stays above half of that from +0.48 to +0.97 eV. Within 1.5 eV of the Fermi level it is lowest (0.000) at the upper end of that range.", "The remaining notes are on the crystal's structure and ground state.", "The magnetic order is undecided, since the lowest states are too close to rank with confidence.", "The moments vanish in a run with spin–orbit coupling, so the magnetic order that is given may exist only without it."]}, "run_times": {"this_property": ["Our DFT code, r²SCAN single point with density of states (30 atoms, 192 k-points, 980-point k-mesh for the density of states, spin-polarised): 2.8 min on 16 vCPUs (Intel Xeon)."]}}